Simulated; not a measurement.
{"material": "ZrO2 with Ta on 3.12% of the cation sites and N on 1.56% of the anion sites, stress-free", "series": ["Fluorite oxides with 1 Ta on cation sites and 1 N on anion sites, in a cell of 32 formula units, stress-free: the host changes", "ZrO2 with 1 X on cation sites and 1 N on anion sites, in a cell of 32 formula units, stress-free: the element X changes", "ZrO2 with n Ta on cation sites and n N on anion sites, in a cell of 32 formula units, stress-free: the number n changes"], "method": "Plane-wave PAW DFT in our DFT code, with static nuclei, in a neutral periodic cell of 32 formula units, Zr31TaO63N. Structures were searched with the learned potential PET-MAD, which also proposed the steps, and relaxed on r²SCAN+rVV10's forces at the k-point (¼, ¼, ¼). Values in r²SCAN, PBEsol and LDA are each relaxed again in that functional, on its own lattice, and HSE06's are single points on the r²SCAN+rVV10 structures. Energies, gaps and charges are taken on four k-points that include Γ, after a search for lower electronic states, which also tries spin in the main method, and in the others if the gap is narrow. A gap is between the last filled and the first empty level there, a defect's included. The smooth cutoff is centred at 570 eV, or 510 eV in HSE06. The cell's edges are free and its angles held, but for the monoclinic phase's own. The polar phase's long axis is a, its polar and spacer layers alternate along b, and its polar axis is c. Space groups are those of the pure oxides. Each phase was tested for a plateau by relaxing its atoms further, towards 0.001 eV/Å, and then its cell if they moved, and any fall of over 0.5 meV per formula unit was kept. The cations are in one fixed quasi-random arrangement. Coordinations are Hoppe's effective ones, with their weighted bond lengths. PET-MAD tried each compensating vacancy or guest anion on each site in turn, separately in each stress-free phase. The search for the tetragonal phase leans against forms in which Hf and Zr lose their eighth bond, and of two searches for a sevenfold phase, one that keeps it whole is preferred to one that half collapses. Two cells' levels are lined up by the mean electrostatic potential at their O atoms. There is no vibrational, surface or interface energy.", "known_errors": ["The checks against measurements give mean differences, for r²SCAN+rVV10 unless another method is named. Our marks were set beforehand. A value's is in brackets, and changes between compositions or stresses have to be within 50% of their size, with 80% going the right way.", "The polar phase's lattice constants, against measured ones of HfO2 with Ce, Y or Zr and of ZrO2: 0.6% off on 16 values (mark 1%). This met our marks.", "The HSE06 gap, against a film of Hf0.5Zr0.5O2: 6% too high on 1 value (mark 10%). This met our marks.", "The tetragonal phase's energy over the monoclinic's at 0 K, against the heats of that change in hot HfO2 and ZrO2: 28% too high on 2 values (mark 30%); the change is 98% off. This missed our marks.", "Whether the dopants with which one lab found a high remanent polarisation (Y, La, Sr, Ba, Nd, Sm and Er) favour polar over monoclinic HfO2, at 6.25%, more than those with a low one (Al, Ga, In, Mg, Co and Ni): 42 of 42 pairs go the right way. This met our marks. The order within either group wasn't tested.", "Which way HfO2's phases move with more Y, Sr, Ba, Mg or Ce, against experiment: 5 of 6 go the right way. This met our marks. The wrong one is Mg's.", "Other dopants weren't checked, nor the effects of vacancies or strain.", "VASP's r²SCAN+rVV10 differs by 6% on 23 energies (of 36 meV per formula unit on average).", "In undoped crystals, on 33 energies (of 47 meV per formula unit on average), the differences from the RPA are 6% for r²SCAN+rVV10, 33% for r²SCAN, 13% for PBEsol, 35% for LDA and 50% for HSE06.", "A doped cell's stress-free phases are searched twice, the second time harder. So a lower form may remain.", "Another quasi-random arrangement of the dopants changed 84 energies between phases by 24% on average, and 28 meV per formula unit at most."], "energy_over_the_polar_phase_meV_per_formula_unit": {"monoclinic (P2₁/c)": {"r²SCAN+rVV10": -37.0, "r²SCAN": -53.2, "PBEsol": -55.6, "LDA": -42.8, "HSE06": -65.4, "methods_agree_on_the_sign": "yes"}, "antipolar orthorhombic (Pbca)": {"r²SCAN+rVV10": -12.1, "r²SCAN": -8.1, "PBEsol": -9.9, "LDA": -12.0, "HSE06": -5.9, "methods_agree_on_the_sign": "yes"}, "tetragonal (P4₂/nmc)": {"r²SCAN+rVV10": 28.5, "r²SCAN": 31.2, "PBEsol": 28.7, "LDA": 14.1, "HSE06": 33.3, "methods_agree_on_the_sign": "yes"}}, "lowest_of_these": {"r²SCAN+rVV10": "monoclinic", "r²SCAN": "monoclinic", "PBEsol": "monoclinic", "LDA": "monoclinic", "HSE06": "monoclinic"}, "changes": {"from": "ZrO2, stress-free", "the monoclinic (P2₁/c) phase's energy over the polar phase's, in meV per formula unit": {"r²SCAN+rVV10": -2.8, "r²SCAN": -2.8, "PBEsol": -2.9, "LDA": -3.3, "HSE06": -2.7, "methods_agree_on_the_sign": "yes"}, "the antipolar orthorhombic (Pbca) phase's energy over the polar phase's, in meV per formula unit": {"r²SCAN+rVV10": 1.7, "r²SCAN": 1.9, "PBEsol": 1.3, "LDA": 1.2, "HSE06": 1.5, "methods_agree_on_the_sign": "too close to tell"}, "the tetragonal (P4₂/nmc) phase's energy over the polar phase's, in meV per formula unit": {"r²SCAN+rVV10": 1.7, "r²SCAN": 0.8, "PBEsol": 2.7, "LDA": 4.0, "HSE06": 1.6, "methods_agree_on_the_sign": "too close to tell"}, "the polar phase's gap, in eV": {"r²SCAN+rVV10": -0.48, "r²SCAN": -0.46, "PBEsol": -0.41, "LDA": -0.45, "HSE06": -0.61, "methods_agree_on_the_sign": "yes"}, "the polar phase's last filled and first empty levels, in eV": {"HSE06": [0.46, -0.14]}}, "phases": {"polar orthorhombic (Pca2₁)": {"search": "PET-MAD relaxed 91 starts, of which 91 kept this phase, and r²SCAN+rVV10 refined 10.", "r²SCAN+rVV10": {"a_b_c_A": [5.268, 5.055, 5.081], "volume_per_cation_site_A3": 33.83, "by_element": {"Ta": {"coordination": 6.4, "bond_A": 2.058, "bader_charge_e": 2.95}, "Zr": {"coordination": 6.7, "bond_A": 2.147, "bader_charge_e": 2.69}, "O": {"coordination": 3.4, "bond_A": 2.143, "bader_charge_e": -1.34}, "N": {"coordination": 3.6, "bond_A": 2.107, "bader_charge_e": -1.63}}, "mean_anion_shifts_from_fluorite_A": {"tetragonal_along_a": 0.359, "polar_along_c": 0.286, "antipolar_along_c": 0.28}, "rms_shift_from_the_pure_phase_A": 0.04}, "r²SCAN": {"a_b_c_A": [5.284, 5.066, 5.095]}, "PBEsol": {"a_b_c_A": [5.254, 5.045, 5.069]}, "LDA": {"a_b_c_A": [5.21, 5.011, 5.029]}, "gap_eV": {"r²SCAN+rVV10": 3.92, "r²SCAN": 3.94, "PBEsol": 3.46, "LDA": 3.45, "HSE06": 4.91}, "lowest_sites_found": [{"what": "N", "bonded_sites": ["Ta", "Zr", "Zr", "Zr"], "nearest_dopant_A": 2.2}]}, "monoclinic (P2₁/c)": {"search": "PET-MAD relaxed 91 starts, of which 91 kept this phase, and r²SCAN+rVV10 refined 12.", "r²SCAN+rVV10": {"a_b_c_A": [5.294, 5.125, 5.222], "angles_deg": [90.0, 90.0, 99.2], "volume_per_cation_site_A3": 34.97, "by_element": {"Ta": {"coordination": 6.5, "bond_A": 2.061, "bader_charge_e": 2.95}, "Zr": {"coordination": 6.7, "bond_A": 2.143, "bader_charge_e": 2.68}, "O": {"coordination": 3.4, "bond_A": 2.14, "bader_charge_e": -1.34}, "N": {"coordination": 3.6, "bond_A": 2.127, "bader_charge_e": -1.65}}}, "r²SCAN": {"a_b_c_A": [5.332, 5.149, 5.216], "angles_deg": [90.0, 90.0, 99.4]}, "PBEsol": {"a_b_c_A": [5.297, 5.124, 5.203], "angles_deg": [90.0, 90.0, 99.6]}, "LDA": {"a_b_c_A": [5.243, 5.083, 5.173], "angles_deg": [90.0, 90.0, 99.6]}, "gap_eV": {"r²SCAN+rVV10": 3.81, "r²SCAN": 3.84, "PBEsol": 3.35, "LDA": 3.33, "HSE06": 4.79}, "last_filled_and_first_empty_levels'_shifts_from_the_polar_phase_eV": {"HSE06": [-0.06, -0.19]}, "lowest_sites_found": [{"what": "N", "bonded_sites": ["Ta", "Zr", "Zr", "Zr"], "nearest_dopant_A": 2.2}]}, "antipolar orthorhombic (Pbca)": {"search": "PET-MAD relaxed 91 starts, of which 91 kept this phase, and r²SCAN+rVV10 refined 12.", "r²SCAN+rVV10": {"a_b_c_A": [5.255, 5.028, 5.082], "volume_per_cation_site_A3": 33.57, "by_element": {"Ta": {"coordination": 6.8, "bond_A": 2.068, "bader_charge_e": 2.96}, "Zr": {"coordination": 6.8, "bond_A": 2.15, "bader_charge_e": 2.69}, "N": {"coordination": 3.8, "bond_A": 2.114, "bader_charge_e": -1.63}, "O": {"coordination": 3.4, "bond_A": 2.145, "bader_charge_e": -1.34}}}, "r²SCAN": {"a_b_c_A": [5.264, 5.041, 5.096]}, "PBEsol": {"a_b_c_A": [5.243, 5.018, 5.07]}, "LDA": {"a_b_c_A": [5.206, 4.983, 5.029]}, "gap_eV": {"r²SCAN+rVV10": 3.98, "r²SCAN": 3.97, "PBEsol": 3.49, "LDA": 3.49, "HSE06": 4.98}, "last_filled_and_first_empty_levels'_shifts_from_the_polar_phase_eV": {"HSE06": [-0.2, -0.13]}, "lowest_sites_found": [{"what": "N", "bonded_sites": ["Ta", "Zr", "Zr", "Zr"], "nearest_dopant_A": 2.2}]}, "tetragonal (P4₂/nmc)": {"search": "PET-MAD relaxed 91 starts, of which 90 kept this phase, and r²SCAN+rVV10 refined 8.", "r²SCAN+rVV10": {"a_b_c_A": [5.203, 5.08, 5.08], "volume_per_cation_site_A3": 33.57, "by_element": {"Ta": {"coordination": 4.5, "bond_A": 1.958, "bader_charge_e": 2.89}, "Zr": {"coordination": 6.7, "bond_A": 2.155, "bader_charge_e": 2.7}, "O": {"coordination": 3.3, "bond_A": 2.15, "bader_charge_e": -1.35}, "N": {"coordination": 2.8, "bond_A": 2.052, "bader_charge_e": -1.62}}, "rms_shift_from_the_pure_phase_A": 0.06, "share_of_Hf_and_Zr_with_eight_bonds_of_those_that_vacancies_allow": 1}, "r²SCAN": {"a_b_c_A": [5.231, 5.092, 5.092]}, "PBEsol": {"a_b_c_A": [5.179, 5.068, 5.068]}, "LDA": {"a_b_c_A": [5.11, 5.031, 5.031]}, "gap_eV": {"r²SCAN+rVV10": 4.1, "r²SCAN": 4.12, "PBEsol": 3.58, "LDA": 3.55, "HSE06": 5.1}, "last_filled_and_first_empty_levels'_shifts_from_the_polar_phase_eV": {"HSE06": [-0.07, 0.11]}, "lowest_sites_found": [{"what": "N", "bonded_sites": ["Ta", "Zr", "Zr", "Zr"], "nearest_dopant_A": 2.1}]}, "non-polar orthorhombic (Pbcn)": {"search": "PET-MAD relaxed 91 starts, of which 90 kept this phase, and r²SCAN+rVV10 refined 10.", "not_found": "In r²SCAN+rVV10 it relaxed to a structure nearer to the tetragonal phase. It ended 0.06 Å rms from the pure tetragonal phase, with 0 atoms over 0.7 Å from its sites, and 2% of the way to the monoclinic phase. That end lies at +28.5 meV per formula unit from the polar phase."}}, "r²SCAN+rVV10_structure_of_the_polar_phase": {"cell_A": [[10.536, 0.0, 0.0], [0.0, 10.111, 0.0], [0.0, 0.0, 10.162]], "fractional_positions": {"Ta": "0.0109 0.0144 0.0036", "Zr": "0.0153 0.0087 0.4999; 0.9837 0.2381 0.2480; 0.9837 0.2424 0.7480; 0.0152 0.5080 0.0002; 0.0147 0.5077 0.4995; 0.9849 0.7416 0.2499; 0.9855 0.7419 0.7495; 0.2357 0.0075 0.2493; 0.2337 0.0068 0.7520; 0.2659 0.2427 0.0008; 0.2657 0.2409 0.4999; 0.2343 0.5079 0.2497; 0.2347 0.5089 0.7493; 0.2645 0.7426 0.0004; 0.2653 0.7410 0.4991; 0.5153 0.0091 0.9998; 0.5159 0.0085 0.4994; 0.4854 0.2413 0.2499; 0.4845 0.2416 0.7495; 0.5159 0.5082 0.0002; 0.5159 0.5083 0.5003; 0.4853 0.7412 0.2501; 0.4845 0.7412 0.7502; 0.7366 0.0100 0.2477; 0.7340 0.0084 0.7485; 0.7681 0.2376 0.0003; 0.7654 0.2415 0.4991; 0.7351 0.5079 0.2501; 0.7350 0.5087 0.7528; 0.7641 0.7436 0.0031; 0.7654 0.7416 0.5001", "O": "0.1354 0.1392 0.1232; 0.1167 0.1428 0.3751; 0.1344 0.1444 0.6279; 0.1083 0.1401 0.8806; 0.0679 0.4073 0.1769; 0.1836 0.4093 0.4302; 0.0668 0.4104 0.6796; 0.1830 0.4085 0.9282; 0.1344 0.6432 0.1258; 0.1159 0.6429 0.3753; 0.1336 0.6451 0.6258; 0.1152 0.6451 0.8763; 0.0652 0.9091 0.1718; 0.1822 0.9080 0.4274; 0.0664 0.9100 0.6801; 0.1819 0.9129 0.9343; 0.3844 0.1054 0.1257; 0.3662 0.1053 0.3752; 0.3839 0.1054 0.6258; 0.3639 0.1080 0.8756; 0.3162 0.3388 0.1804; 0.4340 0.3392 0.4316; 0.3167 0.3406 0.6804; 0.4340 0.3398 0.9312; 0.3841 0.6062 0.1256; 0.3661 0.6054 0.3756; 0.3840 0.6064 0.6254; 0.3651 0.6065 0.8757; 0.3162 0.8391 0.1815; 0.4333 0.8399 0.4307; 0.3152 0.8401 0.6809; 0.4322 0.8416 0.9299; 0.6325 0.1456 0.1250; 0.6168 0.1438 0.3748; 0.6334 0.1445 0.6250; 0.6167 0.1437 0.8748; 0.5653 0.4113 0.1824; 0.6833 0.4102 0.4306; 0.5665 0.4108 0.6820; 0.6845 0.4116 0.9328; 0.6344 0.6439 0.1258; 0.6160 0.6444 0.3762; 0.6347 0.6439 0.6266; 0.6151 0.6453 0.8766; 0.5667 0.9095 0.1790; 0.6842 0.9103 0.4329; 0.5659 0.9099 0.6810; 0.6840 0.9104 0.9306; 0.8661 0.1055 0.3764; 0.8835 0.1063 0.6245; 0.8692 0.1030 0.8726; 0.8166 0.3401 0.1804; 0.9331 0.3397 0.4308; 0.8158 0.3402 0.6805; 0.9315 0.3432 0.9257; 0.8851 0.6056 0.1261; 0.8661 0.6056 0.3762; 0.8849 0.6060 0.6269; 0.8658 0.6137 0.8771; 0.8141 0.8352 0.1862; 0.9346 0.8398 0.4312; 0.8173 0.8400 0.6826; 0.9365 0.8518 0.9370", "N": "0.8883 0.1003 0.1203"}}, "run_times": ["one phase's search with PET-MAD, and its r²SCAN+rVV10 relaxations in our DFT code, 10 runs (96 atoms): 388 to 1,921 s each on 8 vCPUs (AMD EPYC, Intel Xeon).", "tighter r²SCAN+rVV10 relaxations of the phases in our DFT code, 4 runs (96 atoms): 49 to 87 s each on 8 vCPUs (AMD EPYC, Intel Xeon).", "r²SCAN+rVV10 single points in our DFT code, with a search for lower electronic states and Bader charges (96 atoms): 1,021 s on 8 vCPUs (AMD EPYC).", "the phases, bands and saddle relaxed again in r²SCAN, in our DFT code, with steps from PET-MAD (96 atoms): 3,857 s on 8 vCPUs (Intel Xeon).", "tighter r²SCAN relaxations of the phases in our DFT code (96 atoms): 509 s on 8 vCPUs (Intel Xeon).", "r²SCAN single points in our DFT code, with a search for lower electronic states (96 atoms): 439 s on 8 vCPUs (AMD EPYC).", "the phases, bands and saddle relaxed again in PBEsol, in our DFT code, with steps from PET-MAD (96 atoms): 2,263 s on 8 vCPUs (Intel Xeon).", "tighter PBEsol relaxations of the phases in our DFT code (96 atoms): 187 s on 8 vCPUs (AMD EPYC).", "PBEsol single points in our DFT code, with a search for lower electronic states (96 atoms): 159 s on 8 vCPUs (Intel Xeon).", "the phases, bands and saddle relaxed again in LDA, in our DFT code, with steps from PET-MAD (96 atoms): 2,309 s on 8 vCPUs (Intel Xeon).", "tighter LDA relaxations of the phases in our DFT code (96 atoms): 198 s on 8 vCPUs (Intel Xeon).", "LDA single points in our DFT code, with a search for lower electronic states (96 atoms): 315 s on 8 vCPUs (Intel Xeon).", "HSE06 single points in our DFT code, with a search for lower electronic states, 2 runs (96 atoms): 59 to 69 s each on one H100.", "r²SCAN+rVV10 single points in our DFT code, with a search for lower electronic states (96 atoms): 159 s on 8 vCPUs (Intel Xeon)."]}